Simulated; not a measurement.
{"material": "amorphous Ta₀.₉Ge₀.₁O₂.₄₅ on Si", "family": "amorphous insulators on silicon, germanium and other cubic channels", "design": {"channel": "Si", "host": "Ta", "guest": "Ge", "share": 0.1, "nitrogen": 0}, "what": "one cell of amorphous Ta₀.₉Ge₀.₁O₂.₄₅", "formula": "Ta26Ge3O71", "method": "Quenched from the melt with the learned potential PET-MAD, which also gave the vibrations, and relaxed with its cell in r²SCAN (our DFT code). The gap with vibrations is from one snapshot, so its difference from the gap at rest is noisy. A gap is at Γ. It passes over one filled level for every 20 anions, and up to as many empty ones that are spread over fewer than ten atoms. The optical permittivity is from r²SCAN in VASP.", "check_against_measurements": {"summary": "This method failed its check, against internal photoemission from one group on 12 channels and photoemission from seven groups on silicon. Between channels, a change in the insulator's conduction edge over the channel's valence edge was 0.68 eV off (root mean square), where 0.5 was allowed and predicting no change gives 0.70. A change of insulator was 0.69 eV off for electrons, against 0.64, and 0.87 for holes, against 0.92. Without silica, both were about twice as far off as predicting no change. Against internal photoemission, the conduction edges of insulators other than silica lay 0.5 eV too low on silicon, on average, and 0.5 eV too high on germanium. Barriers for holes were 0.7 eV too high on average, and Al₂O₃'s and HfO₂'s on silicon 0.9 to 2.3 eV too high. Nine of the alloy channels weren't compared, SiGe among them. The channel's gap, which the barrier for electrons subtracts, is unchecked, as are the density, the permittivity and the bonds.", "properties": {}}, "caveats": ["By our own rule, a cell is partly crystallised if its cations' strongest Bragg peak is over half a perfect crystal's. Glassy ones have 0.15 to 0.4 of it, and some lie between.", "The hybrid's gaps of these glasses can miss those of real films by about 2 eV either way. Silica's is 9.9 eV against a measured 8.9 (Afanas'ev and Stesmans, 2000)."], "quench_ps": 13.8, "partly_crystallised": false, "density_g_cm3": 6.626, "optical_permittivity_zz": 3.843, "gap_ev": {"r2scan": 3.968, "hse06": 5.043, "dielectric_dependent_pbe0": 5.904, "dielectric_dependent_pbe0_with_vibrations": 5.514}, "cations": {"Ge": {"anions_around": 4.333, "median_bond_angstrom": 1.767}, "Ta": {"anions_around": 5.385, "median_bond_angstrom": 1.938}}, "largest_force_left_ev_angstrom": 0.04, "structure_from_learned_potential": {"lattice_angstrom": [[11.495, 0.0, 0.0], [0.0, 11.495, 0.0], [0.0, 0.0, 11.495]], "sites_fractional": [["O", 0.1729, 0.5688, 0.3992], ["O", 0.3303, 0.5829, 0.7524], ["O", 0.8583, 0.7046, 0.1024], ["Ge", 0.7962, 0.9356, 0.3696], ["Ta", 0.4265, 0.4405, 0.7631], ["O", 0.2904, 0.4757, 0.1471], ["O", 0.7472, 0.1763, 0.8708], ["Ta", 0.9018, 0.8608, 0.0918], ["O", 0.6632, 0.0032, 0.3397], ["O", 0.4507, 0.7979, 0.2596], ["Ta", 0.0806, 0.9407, 0.3441], ["O", 0.6508, 0.2863, 0.3034], ["O", 0.4643, 0.0223, 0.2064], ["Ta", 0.1574, 0.2282, 0.3759], ["O", 0.5577, 0.8198, 0.4518], ["O", 0.9899, 0.6488, 0.8569], ["O", 0.636, 0.2708, 0.5625], ["O", 0.4166, 0.0143, 0.4489], ["O", 0.8151, 0.2949, 0.1074], ["O", 0.3217, 0.8529, 0.0377], ["Ta", 0.7621, 0.9453, 0.6648], ["Ta", 0.6347, 0.6769, 0.771], ["O", 0.3548, 0.2041, 0.1061], ["O", 0.3823, 0.412, 0.9438], ["O", 0.816, 0.8308, 0.2609], ["O", 0.4365, 0.6593, 0.0598], ["O", 0.1654, 0.8125, 0.7823], ["O", 0.9746, 0.7349, 0.635], ["Ta", 0.3037, 0.2548, 0.9562], ["O", 0.1933, 0.3961, 0.5652], ["Ta", 0.4889, 0.1028, 0.0623], ["O", 0.5232, 0.4607, 0.225], ["Ta", 0.8254, 0.6483, 0.2655], ["O", 0.5597, 0.3263, 0.7622], ["Ge", 0.2228, 0.1801, 0.734], ["Ta", 0.004, 0.7939, 0.7921], ["Ta", 0.0087, 0.3443, 0.6018], ["O", 0.546, 0.5473, 0.8147], ["O", 0.309, 0.3059, 0.7736], ["Ta", 0.0038, 0.3226, 0.0604], ["O", 0.6182, 0.7383, 0.93], ["O", 0.7967, 0.9921, 0.0682], ["Ta", 0.1438, 0.5171, 0.2453], ["Ta", 0.7066, 0.2668, 0.7204], ["Ta", 0.3043, 0.7919, 0.1857], ["Ta", 0.5782, 0.3484, 0.4359], ["O", 0.712, 0.0957, 0.6734], ["O", 0.0558, 0.3606, 0.2069], ["O", 0.2357, 0.9013, 0.2771], ["O", 0.1222, 0.1041, 0.2815], ["O", 0.7847, 0.6241, 0.7761], ["O", 0.6576, 0.8476, 0.7329], ["O", 0.2021, 0.6674, 0.1852], ["O", 0.5911, 0.4216, 0.0283], ["O", 0.9689, 0.8609, 0.9437], ["O", 0.5255, 0.9559, 0.9889], ["O", 0.4179, 0.3426, 0.4147], ["Ta", 0.2845, 0.7363, 0.6951], ["Ta", 0.5614, 0.6534, 0.4478], ["O", 0.4194, 0.7855, 0.8102], ["O", 0.8797, 0.6532, 0.4177], ["Ta", 0.3055, 0.4588, 0.4725], ["O", 0.9352, 0.4542, 0.9909], ["O", 0.1495, 0.3284, 0.9942], ["O", 0.056, 0.7852, 0.3946], ["O", 0.0892, 0.2173, 0.679], ["O", 0.9581, 0.1685, 0.0126], ["O", 0.8562, 0.2944, 0.6321], ["O", 0.6667, 0.6657, 0.3168], ["O", 0.7836, 0.8895, 0.5142], ["O", 0.9016, 0.9251, 0.7415], ["O", 0.994, 0.5756, 0.2403], ["O", 0.3311, 0.853, 0.5926], ["O", 0.6307, 0.1812, 0.0883], ["O", 0.6336, 0.4954, 0.4568], ["O", 0.3023, 0.0632, 0.681], ["O", 0.1515, 0.9703, 0.4909], ["O", 0.4227, 0.4432, 0.6018], ["Ta", 0.4385, 0.4966, 0.0868], ["Ta", 0.7914, 0.15, 0.0199], ["O", 0.7682, 0.499, 0.2067], ["O", 0.2549, 0.1637, 0.4811], ["O", 0.0201, 0.2646, 0.4521], ["O", 0.5898, 0.6594, 0.6109], ["Ta", 0.6708, 0.3805, 0.1634], ["O", 0.0068, 0.4334, 0.7534], ["Ta", 0.0322, 0.6552, 0.5023], ["Ta", 0.5099, 0.9373, 0.3441], ["O", 0.9266, 0.01, 0.3686], ["Ge", 0.2921, 0.0045, 0.5408], ["O", 0.7763, 0.3965, 0.8083], ["O", 0.4415, 0.1632, 0.9152], ["O", 0.9899, 0.4977, 0.5349], ["O", 0.0284, 0.8975, 0.1786], ["Ta", 0.4702, 0.8032, 0.9593], ["O", 0.1825, 0.664, 0.5921], ["O", 0.2267, 0.3768, 0.3343], ["O", 0.2094, 0.1405, 0.8824], ["Ta", 0.8956, 0.5044, 0.8391], ["O", 0.4078, 0.6004, 0.4322]]}, "structure_after_r2scan": {"lattice_angstrom": [[11.015, 0.277, -0.074], [0.277, 11.554, 0.224], [-0.074, 0.224, 11.943]], "sites_fractional": [["O", 0.157, 0.5619, 0.4057], ["O", 0.3428, 0.6074, 0.7593], ["O", 0.8456, 0.71, 0.1047], ["Ge", 0.7897, 0.9291, 0.3627], ["Ta", 0.4303, 0.4548, 0.7654], ["O", 0.2739, 0.4745, 0.1319], ["O", 0.7683, 0.1879, 0.8797], ["Ta", 0.9272, 0.8465, 0.0927], ["O", 0.6436, 0.9747, 0.3158], ["O", 0.43, 0.8103, 0.2246], ["Ta", 0.0839, 0.9505, 0.3626], ["O", 0.6572, 0.2799, 0.3044], ["O", 0.4345, 0.0395, 0.2039], ["Ta", 0.1446, 0.242, 0.3646], ["O", 0.5221, 0.8046, 0.4321], ["O", 0.0303, 0.6157, 0.8392], ["O", 0.648, 0.2627, 0.5699], ["O", 0.422, 0.0187, 0.448], ["O", 0.8165, 0.2882, 0.1127], ["O", 0.2865, 0.8422, 0.0345], ["Ta", 0.7392, 0.9459, 0.6603], ["Ta", 0.6442, 0.6807, 0.7657], ["O", 0.3619, 0.2256, 0.0933], ["O", 0.3784, 0.4227, 0.9322], ["O", 0.8364, 0.8229, 0.2676], ["O", 0.4388, 0.6467, 0.0368], ["O", 0.1365, 0.8195, 0.7617], ["O", 0.9614, 0.7342, 0.6314], ["Ta", 0.3059, 0.2653, 0.9437], ["O", 0.1932, 0.3926, 0.5693], ["Ta", 0.4883, 0.1009, 0.0638], ["O", 0.5169, 0.4655, 0.2187], ["Ta", 0.8268, 0.6465, 0.2631], ["O", 0.5621, 0.3312, 0.7608], ["Ge", 0.2418, 0.187, 0.7294], ["Ta", 0.9823, 0.766, 0.7902], ["Ta", 0.0151, 0.3434, 0.6059], ["O", 0.5668, 0.5467, 0.8054], ["O", 0.3128, 0.3174, 0.7708], ["Ta", 0.0051, 0.3198, 0.074], ["O", 0.5997, 0.7476, 0.9037], ["O", 0.8274, 0.9834, 0.0629], ["Ta", 0.1535, 0.5162, 0.2485], ["Ta", 0.7153, 0.2658, 0.7272], ["Ta", 0.2624, 0.8142, 0.187], ["Ta", 0.5933, 0.3366, 0.4409], ["O", 0.7002, 0.0938, 0.7006], ["O", 0.0664, 0.3508, 0.2163], ["O", 0.2519, 0.9154, 0.3122], ["O", 0.1093, 0.1118, 0.2874], ["O", 0.8108, 0.6474, 0.7932], ["O", 0.6246, 0.8461, 0.7052], ["O", 0.2237, 0.6649, 0.2177], ["O", 0.5866, 0.4017, 0.0362], ["O", 0.9785, 0.8223, 0.9485], ["O", 0.5056, 0.9467, 0.0067], ["O", 0.4268, 0.3414, 0.4396], ["Ta", 0.2774, 0.755, 0.6945], ["Ta", 0.5629, 0.6455, 0.4526], ["O", 0.377, 0.8202, 0.8219], ["O", 0.8996, 0.6333, 0.4045], ["Ta", 0.3048, 0.4615, 0.4807], ["O", 0.9279, 0.4459, 0.9888], ["O", 0.1485, 0.3274, 0.9982], ["O", 0.0508, 0.7997, 0.4158], ["O", 0.1035, 0.2045, 0.6621], ["O", 0.9778, 0.1663, 0.0323], ["O", 0.8632, 0.2832, 0.6399], ["O", 0.6695, 0.6654, 0.3246], ["O", 0.7745, 0.9125, 0.5095], ["O", 0.865, 0.8996, 0.7566], ["O", 0.9985, 0.5735, 0.2187], ["O", 0.3261, 0.8699, 0.596], ["O", 0.6431, 0.1526, 0.0932], ["O", 0.6429, 0.4826, 0.4524], ["O", 0.3347, 0.0843, 0.6667], ["O", 0.1417, 0.9908, 0.5017], ["O", 0.4151, 0.4627, 0.6113], ["Ta", 0.4321, 0.4918, 0.0783], ["Ta", 0.8045, 0.1457, 0.0251], ["O", 0.769, 0.4998, 0.2051], ["O", 0.2506, 0.1726, 0.4666], ["O", 0.0129, 0.2875, 0.451], ["O", 0.6085, 0.6531, 0.6056], ["Ta", 0.6718, 0.3818, 0.1738], ["O", 0.0234, 0.3937, 0.7685], ["Ta", 0.0339, 0.6553, 0.5113], ["Ta", 0.4779, 0.9328, 0.3282], ["O", 0.9147, 0.0138, 0.3482], ["Ge", 0.2959, 0.0248, 0.538], ["O", 0.7797, 0.4094, 0.7897], ["O", 0.4513, 0.1643, 0.9173], ["O", 0.9839, 0.5069, 0.574], ["O", 0.0716, 0.8704, 0.1792], ["Ta", 0.4451, 0.8049, 0.9606], ["O", 0.1925, 0.6665, 0.5884], ["O", 0.24, 0.3828, 0.3385], ["O", 0.2165, 0.1503, 0.8715], ["Ta", 0.9146, 0.49, 0.836], ["O", 0.4068, 0.5944, 0.4296]]}, "run_times": ["r²SCAN and HSE06 on the channel's crystal in our DFT code (8 atoms): 26 s on 16 vCPUs (Intel Xeon).", "melt, quench and vibrations of the glass with PET-MAD, 6 runs (100 atoms): 2,168 to 2,248 s each on 4 vCPUs (AMD EPYC).", "r²SCAN relaxation of the glass in our DFT code, 6 runs (100 atoms): 132 to 803 s each on 16 vCPUs (AMD EPYC, Intel Xeon).", "levels of the glass in our DFT code, once with HSE06 and twice with dielectric-dependent PBE0, 6 runs (100 atoms): 270 to 568 s each on 16 vCPUs (AMD EPYC, Intel Xeon).", "melt and quench of the insulator on the channel with PET-MAD, 10 runs (211 atoms): 641 to 1,062 s each on 16 vCPUs (AMD EPYC, Intel Xeon).", "r²SCAN relaxation of the stack in our DFT code, 10 runs (211 atoms): 128 to 222 s each on 16 vCPUs (AMD EPYC, Intel Xeon)."]}